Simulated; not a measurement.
{"formula": "LaMg2Au4In", "space_group": "R-3m", "property": "electric field gradients and quadrupole couplings", "method": {"name": "r²SCAN", "program": "dft", "known_error": "These runs use's own PAW data, which differ from the ground state's."}, "notes": ["The gradients are for atoms at rest. Vzz is the tensor's principal value of largest size. A coupling is the size of eQVzz/h, for the isotope's tabulated quadrupole moment Q (Stone, IAEA, INDC(NDS)-0833, 2021). A site's number counts its element's sites in the structure's order.", "Spin–orbit coupling is left out, which can move the gradients at and beside Au and In. In our tests it moved some heavy elements' by next to nothing, and Bi's in Bi₂Se₃ by over half."], "caution": "Some of these results are doubtful; see the notes after them.", "values": {"sites": {"La": {"Vzz_1e21_V_per_m2": 0.05, "asymmetry": 0.0, "isotope": "139La", "quadrupole_coupling_size_MHz": 0.251, "highest_NQR_line_MHz": 0.054}, "Mg": {"Vzz_1e21_V_per_m2": 1.72, "asymmetry": 0.0, "isotope": "25Mg", "quadrupole_coupling_size_MHz": 8.26, "highest_NQR_line_MHz": 2.48}, "Au1": {"Vzz_1e21_V_per_m2": 6.14, "asymmetry": 0.0, "Vzz_axis": "along c", "isotope": "197Au", "quadrupole_coupling_size_MHz": 81.2, "highest_NQR_line_MHz": 40.6}, "Au2": {"Vzz_1e21_V_per_m2": -3.93, "asymmetry": 0.0, "Vzz_axis": "along c (towards a neighbouring In)", "isotope": "197Au", "quadrupole_coupling_size_MHz": 52.0, "highest_NQR_line_MHz": 26.0}, "In": {"Vzz_1e21_V_per_m2": 1.11, "asymmetry": 0.0, "isotope": "115In", "quadrupole_coupling_size_MHz": 20.7, "highest_NQR_line_MHz": 3.45}}}, "structure": {"cell": {"a": 4.595, "c": 28.077}, "sites": [["La", "3a", 0, 0, 0], ["Mg", "6c", 0, 0, 0.238], ["Au", "6c", 0, 0, 0.122], ["Au", "6c", 0, 0, 0.396], ["In", "3b", 0, 0, 0.5]], "relaxed_in": "r²SCAN", "starting_structure": "a calculated one from the Alexandria database"}, "ground_state": {"method": "r²SCAN", "program": "dft", "energy_above_hull_meV_per_atom": 88, "magnetic_order": "none"}, "notes_on_the_results": {"notes": ["By Löwdin's projections in the DFT code, Au1's d orbitals hold 9.75 electrons, and dxy + dx²−y² − (dxz + dyz)/2 − dz² is −0.01, with z along the axis of Vzz; Au2's d orbitals hold 9.69 electrons, and dxy + dx²−y² − (dxz + dyz)/2 − dz² is +0.02, with z along the axis of Vzz. These counts move charge from anions to cations, so they compare only between sites with like neighbours, and to about 0.03 electron. A positive imbalance makes Vzz more positive, but uneven p orbitals, which aren't counted, often outweigh it.", "The gradient at Au1 and Au2 is less sure than the known error says. Those of linear gold(I) were 11 to 38% too small, and those of square-planar gold(III) up to 1.9 mm/s off, most of all where the measured one is near zero.", "At La, Mg and In, a coarser mesh of k-points may change the gradient by up to a quarter, or by 0.04 × 10²¹ V/m² where it is small."]}, "run_times": {"this_property": ["r²SCAN single point with electric field gradients (8 atoms, 2,700 k-points): 66 s on 4 vCPUs (Intel Xeon).", "r²SCAN single point with electric field gradients on a coarser k-mesh as a check (8 atoms, 1,323 k-points): 47 s on 4 vCPUs (Intel Xeon).", "r²SCAN single point (8 atoms, 578 k-points): 27 s on 4 vCPUs (AMD EPYC).", "Together these used 9.3 vCPU-minutes."]}}